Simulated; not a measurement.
{"formula": "Eu2Pt7", "space_group": "P6_3/mmc", "property": "magnetic ground state among collinear orders", "method": {"name": "r²SCAN", "program": "dft", "known_error": "On compounds whose moments are Eu's in our tests, it told rightly whether a magnet has a net moment or is an antiferromagnet in 40 of 65, gave a net moment to 25 of the 51 antiferromagnets, and gave moments to all 6 that have no magnetic order. Its competing phases and elements may have used any of our builds. Put on one zero, their energies agreed within 0.13 meV per atom in nine of ten, but about one magnetic run in fifty ended in another state."}, "notes": ["The moments are spins alone, and a site's is that within a sphere whose radius is about 0.4 of its atom's shortest bond.", "A label such as Eu1 counts that element's sites, in the structure's order.", "The values with spin–orbit coupling rest on a further run, with no atom moved and the spins started along c. All the others leave it out.", "The polarisation is averaged over about 0.1 eV.", "Eu's filled 4f levels lie too high, and can add states of one spin at the Fermi level, so the polarisation may be far too large.", "r²SCAN puts Eu's filled 4f levels too high, which narrows the gap of a compound of divalent Eu or closes it, and its volume can be 5% too small. It also binds trivalent Eu too weakly, by about 0.6 eV for each Eu atom beyond its usual error, in our test against measurement.", "r²SCAN can choose the wrong magnetic order in a metal."], "caution": "Some of these results are doubtful; see the notes after them.", "values": {"magnetic_order": "ferromagnetic", "kind_of_order_is_decided_in_this_method": false, "net_moment_μB_per_formula_unit": 13.44, "magnetisation_T": 0.93, "site_moments_μB": {"Eu1": 6.7, "Eu2": 6.67, "Pt1": -0.04, "Pt2": -0.06, "Pt3": -0.05, "Pt4": -0.04, "Pt5": -0.05}, "spin_polarisation_at_fermi_level_percent": 58, "with_spin_orbit": {"sizes_of_spin_moments_μB": {"Eu": 6.64}, "net_spin_moment_μB_per_formula_unit": 13.34}, "without_it_on_the_same_k_points": {"sizes_of_spin_moments_μB": {"Eu": 6.68}, "net_spin_moment_μB_per_formula_unit": 13.44}, "list_of_orders": [{"order": "parallel spins", "energy_meV_per_magnetic_atom": 0}, {"order": "spins opposed in none of the Eu1–Eu1 pairs at 3.44 Å, none of the Eu1–Eu2 pairs at 3.88 Å and all of the Eu2–Eu2 pairs at 4.04 Å", "energy_meV_per_magnetic_atom": 0.1}, {"order": "spins opposed in none of the Eu1–Eu1 pairs at 3.44 Å, 1/4 of the Eu1–Eu2 pairs at 3.88 Å and half of the Eu2–Eu2 pairs at 4.04 Å", "energy_meV_per_magnetic_atom": 1.8}, {"order": "spins opposed in all of the Eu1–Eu1 pairs at 3.44 Å, none of the Eu1–Eu2 pairs at 3.88 Å and none of the Eu2–Eu2 pairs at 4.04 Å", "energy_meV_per_magnetic_atom": 8.6}]}, "structure": {"cell": {"a": 5.425, "c": 26.461}, "sites": [["Eu", "4f", "1/3", "2/3", 0.0269], ["Eu", "4f", "1/3", "2/3", 0.1736], ["Pt", "2a", 0, 0, 0], ["Pt", "4e", 0, 0, 0.1676], ["Pt", "4f", "1/3", "2/3", 0.6667], ["Pt", "6h", 0.8329, 0.6658, 0.25], ["Pt", "12k", 0.168, 0.336, 0.5837]], "relaxed_in": "r²SCAN", "starting_structure": "a calculated one from the Open Quantum Materials Database"}, "ground_state": {"method": "r²SCAN", "program": "dft", "energy_above_hull_meV_per_atom": 0}, "notes_on_the_results": {"notes": ["By their coarse meshes of k-points, the list's energies can be several meV off.", "The magnetic order is undecided, since the lowest states are too close to rank with confidence. One of them has opposed spins and no net moment, and the values are for another.", "This is the lowest state found from 38 collinear starts. The list's distances and energies, per Eu, are from rougher runs with fewer k-points, on the structure relaxed from parallel spins. With the full k-points, and relaxed only where that promised a gain, the best other state lies 0.5 meV per Eu higher. The list leaves out further states, from +3.3 up."]}}